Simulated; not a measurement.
{"property": "core-level binding energies and their shifts (XPS)", "surface": "α-quartz SiO₂(10-10) with 7.6 vicinal silanols per nm²", "species": "GaMe3 (trimethylgallium), adsorbed whole. Its Ga is bonded to 1 O of the surface.", "structure_from": "r²SCAN+rVV10 in our DFT code relaxed it, after a search with a learned potential. It's the lowest structure found in which the adsorbate stays whole, and its reactions, which may lead lower, weren't searched for. In that functional it lies at -0.77 eV from the clean slab and the free adsorbate.", "series": ["Core levels after adsorption of the compounds MMe3 on α-quartz SiO₂(10-10) with 7.6 vicinal silanols per nm², changing the central atom M", "Core levels after adsorption of GaMe3 on hydroxylated SiO₂, changing its form and face"], "slab": "The slab was cut from the bulk crystal, with six planes of Si. Its lowest layers are held at the bulk's places, and their cut bonds are capped with OH. Its top was annealed with the learned potential PET-MAD-S 1.6, and r²SCAN+rVV10 then chose among several forms. Here its cell has 30 Si, 70 O, 29 H, Ga and 3 C in all, on 1.31 nm², which makes 0.76 of the added species per nm².", "definition": "A binding energy is the energy that takes one electron out of that atom's core shell, with the other electrons relaxed and the nuclei held, as in the main line of an X-ray photoelectron spectrum (XPS). It counts from the clean face's vacuum level, with the substrate's own lines held where they are on the clean face, as spectra are aligned in practice. A measured spectrum counts from the sample's Fermi level, and so lies several eV lower, so it's the distances between the lines here, the substrate's included, that compare with one. A shift is this line less the other, so that a positive one is a higher binding energy. Its initial-state part is the change in the depth of the shell's Kohn–Sham level without a hole, and its final-state part is the rest, which is negative where the hole is better screened. Satellites, multiplets and vibrations are left out.", "method": "Plane-wave PAW DFT in VASP 6.6.1, in r²SCAN, HSE06 and PBEsol, all on that one structure, with a cutoff of 450 eV, real-space projectors, Gaussian smearing of 0.05 eV, the Γ point, and the Coulomb kernel cut off across the vacuum. The PAW files are Si_GW, O, H, Ga_d and C. Each energy is the difference of two self-consistent total energies, with and without the hole (ΔSCF). The hole is spherical and has no spin, and the rest of the core is frozen. The runs have no spin. The electron leaves the slab. Our own classical correction turns the thin slab, with a hole in every cell, into a thick solid with one hole. It treats the hole as a charge in a layered dielectric (after Komsa and Pasquarello, Phys. Rev. Lett. 110, 095505, 2013), whose permittivity is the slab's own answer to a field in r²SCAN. With a hole the bands' fillings are held, with few or no empty bands, so VASP's warnings of too few bands and of their order are expected. The energy is minimised until a step gains under 3 meV, or for at most 16 steps (twice, if those still gain over 30), in PBEsol from the ground state's orbitals, and then in each other functional from the last one's. That aims at the state which grows out of the ground state, though where the hole pulls an empty level down, electrons can drift into it. Charges are Bader's, from critic2, and count the hole's own. They're only a rough guide to a shift, since a hole makes its atom's basin swell, and the border between two atoms of one element moves easily. So a species' gain of Bader electrons overstates what the hole draws from the slab, most of all where its atom is bonded to the surface. A bond here is a distance within about 0.4 Å of the sum of two covalent radii.", "scale": "The calculation gives only differences, so each functional is made to match one measured line of each element, which no shift depends on: Ga 2p3/2 at 1116.4 eV from the Fermi level in gallium (as given by the X-Ray Data Booklet), with HSE06 made to match r²SCAN on GaMe3 gas instead; C 1s at 290.84 eV in CH4 gas (as given by Wang and Chong, 2025); O 1s at 539.9 eV in H2O gas (as given by Ozaki et al., 2016); Si 2p3/2 at 107.1 eV in SiH4 gas (our estimate from the 107.3 eV that Ozaki et al., 2016 give for Si 2p, which we take for the doublet's centre). ", "known_errors": "Our lab check was on OH, water and small molecules on oxides, half of them on TiO₂. r²SCAN missed 14 measured shifts between two lines of one element in one sample by 0.30 eV on average, or 11% of their mean size (HSE06 by 0.31 eV and PBEsol by 0.29 eV), and by 1.1 at most, and had the right sign in 14 of the 14 of 0.2 eV or more. It missed 4 distances between lines of unlike elements by 0.34 eV on average, or 0.16% (HSE06 by 0.26 eV and PBEsol by 0.53 eV), and by 0.5 at most. That met our own marks. It had no case like this one, with such a species on this sort of substrate, so these values' errors may be larger. The scale of Ga is set in a metallic crystal, and carries over to other materials less well. On such scales r²SCAN's binding energies of gases were off from measurements by -0.1 to +0.1 eV for Sn, -1.2 to -0.3 eV for Ti, -1.1 to -0.3 eV for Cr, +0.3 to +0.4 eV for Fe and +0.2 to +0.9 eV for Co (at most 0.3%), and no other element was tested. A distance between such a line and another element's has that error too, and shifts between like compounds should be surer. On the molecules by which we chose the PAW files, r²SCAN's shifts differed on average from those of all-electron PySCF, whose whole core relaxes, by 0.04 eV for Ga (2%; 4 molecules; 0.29 eV in the final-state part alone), 0.05 eV for C (1%; 10 molecules; 0.03 eV in the final-state part alone), 0.03 eV for O (2%; 8 molecules; 0.05 eV in the final-state part alone) and 0.18 eV for Si (7%; 6 molecules; 0.11 eV in the final-state part alone). In tests on a few insulators and semiconductors, a line moved by 0.03 eV on average and 0.16 at most with the holes twice as far apart, at the same coverage (21 holes, in PBEsol); by 0.03 eV on average and 0.10 at most with a thicker slab (9 holes, in PBEsol); by 0.01 eV on average and 0.08 at most with a finer k-mesh (15 holes, in PBEsol); by 0.03 eV on average and 0.13 at most with a cutoff of 600 eV and exact projectors (9 holes, in r²SCAN). Between our thin slabs of one compound, the distance of the substrate's own lines from each other varies by up to about 0.4 eV (0.7 in SrTiO₃). No shift of a surface species from a free molecule was checked against measurements, and such a one also has the error of the face's vacuum level. The lines are for this coverage, and include the field of the species in the other cells. In three PBEsol tests outside metals, a quarter of the coverage moved a line by 0.14 to 0.37 eV, or 14 to 27% of the species' change to the vacuum level. A line also depends on its structure: bonds 0.02 Å shorter moved one molecule's Hf 4f by 0.22 eV.", "substrate": {"about": "Its own lines are of a hole on one atom near the clean slab's middle, which is only 5 Å under its outermost atoms, moved by their initial-state shifts to the mean of that element's atoms there.", "binding_energy_eV": {"Si 2p3/2": {"r²SCAN": 108.79, "HSE06": 108.83, "PBEsol": 108.53}, "O 1s": {"r²SCAN": 538.12, "HSE06": 538.09, "PBEsol": 538.08}}, "electronic_permittivity_in_the_slab's_middle_in_r²SCAN": 2.4, "change_of_the_vacuum_level_from_the_clean_face's_in_r²SCAN_eV": 0.01}, "lines": [{"line": "Ga 2p3/2", "atom": "Ga1", "which_is": "Ga in GaMe3, bonded to 3 C, and to O of the surface", "atoms_like_it_with_itself": 1, "bond_lengths_ang": {"C": [1.97, 1.98, 1.98], "surface O": [2.18]}, "height_over_the_clean_face's_outermost_heavy_atom_ang": 2.1, "binding_energy_eV": {"r²SCAN": 1122.03, "HSE06": 1122.03, "PBEsol": 1121.9}, "shifts": [{"from": "free GaMe3's Ga bonded to 3 C", "eV": {"r²SCAN": -1.12, "HSE06": -1.13, "PBEsol": -1.17}, "initial-state_part_in_r²SCAN_eV": -0.36, "final-state_part_in_r²SCAN_eV": -0.76}], "in_r²SCAN": {"bader_charge_without_and_with_the_hole_e": [1.34, 1.62], "species'_gain_of_bader_electrons_with_the_hole": 0.1, "correction_for_the_hole's_images_already_included_eV": 2.75}}, {"line": "C 1s", "atom": "C2", "which_is": "C in GaMe3, bonded to 3 H and Ga", "atoms_like_it_with_itself": 3, "bond_lengths_ang": {"H": [1.09, 1.09, 1.1], "Ga": [1.98]}, "height_over_the_clean_face's_outermost_heavy_atom_ang": 1.9, "binding_energy_eV": {"r²SCAN": 288.96, "HSE06": 288.98, "PBEsol": 289.01}, "shifts": [{"from": "free GaMe3's C bonded to 3 H and Ga", "eV": {"r²SCAN": -0.62, "HSE06": -0.62, "PBEsol": -0.66}, "initial-state_part_in_r²SCAN_eV": 0.17, "final-state_part_in_r²SCAN_eV": -0.79}], "in_r²SCAN": {"bader_charge_without_and_with_the_hole_e": [-0.42, -1.22], "species'_gain_of_bader_electrons_with_the_hole": 0.07, "range_of_the_like_atoms'_initial-state_shifts_from_this_one_eV": [-0.34, 0.02], "correction_for_the_hole's_images_already_included_eV": 2.73}}, {"line": "O 1s", "atom": "O3", "which_is": "surface O bonded to H and Si, and to Ga of the species", "atoms_like_it_with_itself": 1, "bond_lengths_ang": {"H": [1.0], "Si": [1.63], "species Ga": [2.18]}, "hydrogen_bonds": ["donated to O, 1.61 Å from the H"], "height_over_the_clean_face's_outermost_heavy_atom_ang": 0.0, "binding_energy_eV": {"r²SCAN": 538.44, "HSE06": 538.42, "PBEsol": 538.37}, "shifts": [{"from": "the substrate's own line", "eV": {"r²SCAN": 0.32, "HSE06": 0.33, "PBEsol": 0.29}, "initial-state_part_in_r²SCAN_eV": 0.25, "final-state_part_in_r²SCAN_eV": 0.07}], "in_r²SCAN": {"bader_charge_without_and_with_the_hole_e": [-1.52, -0.9], "correction_for_the_hole's_images_already_included_eV": 2.53}}], "agreement_of_the_functionals": {"shifts_whose_sign_they_agree_on": 3, "shifts_whose_sign_they_disagree_on": 0, "their_mean_span": "0.05 eV, or 7% of the shifts' mean size"}, "clean_face's_top_atoms'_binding_energies_in_r²SCAN_eV": ["O bonded to H and Si, 0.0 Å deep: 538.27", "O bonded to H and Si, 0.3 Å deep: 538.90", "O bonded to 2 Si, 1.1 Å deep: 538.25", "O bonded to 2 Si, 1.6 Å deep: 538.41", "O bonded to 2 Si, 2.6 Å deep: 538.11"], "structure": {"about": "In Å, with z along the outward normal. The atoms with lines are numbered, and the rest of the species and the slab's nearest atoms follow.", "cell_ang": [[11.121, 0.0, 0.0], [0.937, 11.766, 0.0], [0.0, 0.0, 23.0]], "atoms": ["Ga1 0.00 0.00 0.00", "C2 -0.18 -1.97 -0.16", "O3 0.00 0.49 -2.12", "H -0.60 -2.40 0.75", "H 0.80 -2.42 -0.34", "H -0.87 -2.22 -0.98", "C 1.80 0.73 0.36", "H 2.60 0.03 0.09", "H 1.94 0.96 1.43", "H 1.94 1.69 -0.16", "C -1.58 1.08 0.44", "H -1.37 2.15 0.41", "H -2.41 0.87 -0.24", "H -1.94 0.85 1.45", "H -0.35 1.42 -2.22", "Si 0.09 -0.42 -3.47", "H 2.96 0.91 -1.68", "H 0.24 -3.75 -1.75", "H -2.92 -3.35 -2.10", "O 1.13 -1.61 -3.18", "O -0.88 2.93 -2.43", "O 0.63 0.53 -4.67", "O -1.33 -1.09 -3.84", "O 0.82 -4.13 -2.42", "H -1.80 3.02 -2.11", "O 3.45 0.57 -2.44", "H 4.10 -0.99 -2.11", "O -2.56 -4.26 -2.07", "O -3.48 -1.74 -2.45", "O -3.07 0.75 -3.27", "O -4.00 2.83 -2.09", "Si 1.36 -3.15 -3.61", "O 4.52 -1.88 -2.09", "Si -2.91 -0.80 -3.66"]}, "run_times": ["the ground state of a slab in VASP, in PBEsol and then r²SCAN and then HSE06, with its answer to a field (133 atoms): 920 s on 16 vCPUs (Intel Xeon).", "a core hole of a slab in VASP, in PBEsol and then r²SCAN and then HSE06, 3 runs (133 atoms): 546 to 837 s each on 16 vCPUs (AMD EPYC, Intel Xeon)."]}